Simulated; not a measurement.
{"material": "amorphous Ti₀.₈Mg₀.₂O₁.₈ on 4H-SiC", "family": "amorphous insulators on GaN and silicon carbide", "design": {"channel": "4H-SiC", "host": "Ti", "guest": "Mg", "share": 0.2, "nitrogen": 0}, "what": "one cell of amorphous Ti₀.₈Mg₀.₂O₁.₈", "formula": "Mg8Ti32O72", "method": "Quenched from the melt with the learned potential PET-MAD, which also gave the vibrations, and relaxed with its cell in r²SCAN (our DFT code). The gap with vibrations is from one snapshot, so its difference from the gap at rest is noisy. A gap is at Γ. It passes over one filled level for every 20 anions, and up to as many empty ones that are spread over fewer than ten atoms. The number of empty levels that are passed over is 0 in r²SCAN, 0 in HSE06, and in dielectric-dependent PBE0 0 at rest and 3 in the snapshot. So those four gaps may not all end on the same level. With no empty level passed over in each, and the same filled ones, the gaps would be 3.39, 4.62, 5.32 and 4.94 eV. Our DFT code is version 0.2.0, and VASP is version 6.6.1, in our patched build r10. PET-MAD gives forces in two ways, as the gradient of its energy and by a quicker direct prediction, which needn't agree with it. This cell was quenched with the gradient, and the glasses in the method's own check against measurements with the direct forces. The optical permittivity is from r²SCAN in VASP.", "check_against_measurements": {"summary": "Barriers for holes were compared with 18 photoemission values from three groups, mostly of simple oxides on GaN. A change of insulator within one group's values was 0.63 eV off, against 1.03 eV for predicting no change, but among the metal oxides alone it was hardly better than predicting no change. Barriers for electrons failed the same check (1.6 eV off, no better than no change), and oxynitrides, the interface's own dipole and the other properties are unchecked.", "properties": {"barrier for holes": {"bar": "missed, with an error in a change of 0.63 eV, where 0.5 was allowed and predicting no change gives 1.03", "least_change_taken_as_resolved": "0.65 eV"}}, "failed": {"barrier for electrons": "an error in a change of 1.63 eV, against a bar of 0.50 and 1.60 for predicting no change"}}, "known_limit": "Against 12 measured cases on GaN and SiC, ten of this method's conduction edges were within about 0.8 eV, as often high as low. MgO's was about 3 eV too low, and that of an oxide of Al and Ti 1.5 eV too high. So a change in the barrier for electrons between insulators was no better than predicting none.", "caveats": ["By our own rule, a cell is partly crystallised if its cations' strongest Bragg peak is over half a perfect crystal's. Glassy ones have 0.15 to 0.4 of it, and some lie between.", "The hybrid's gaps of these glasses can miss those of real films by about 2 eV either way. Silica's is 9.9 eV against a measured 8.9 (Afanas'ev and Stesmans, 2000), and MgO's barriers on GaN are 2.3 eV for holes and 0.1 for electrons, against a measured 1.2 and 2.8 (Supardan and colleagues, 2019)."], "quench_ps": 13.8, "partly_crystallised": false, "density_g_cm3": 3.14, "optical_permittivity_zz": 4.111, "gap_ev": {"r2scan": 3.394, "hse06": 4.617, "dielectric_dependent_pbe0": 5.322, "dielectric_dependent_pbe0_with_vibrations": null}, "cations": {"Mg": {"anions_around": 4.75, "median_bond_angstrom": 2.029}, "Ti": {"anions_around": 4.938, "median_bond_angstrom": 1.894}}, "largest_force_left_ev_angstrom": 0.037, "structure_from_learned_potential": {"lattice_angstrom": [[11.529, 0.0, 0.0], [0.0, 11.529, 0.0], [0.0, 0.0, 11.529]], "sites_fractional": [["O", 0.9492, 0.5072, 0.5041], ["O", 0.4888, 0.6965, 0.5372], ["O", 0.5612, 0.1963, 0.7638], ["O", 0.1374, 0.9039, 0.9806], ["Ti", 0.8582, 0.7101, 0.5319], ["Ti", 0.8157, 0.2026, 0.543], ["Mg", 0.8446, 0.17, 0.0388], ["Ti", 0.0595, 0.9743, 0.1317], ["O", 0.5976, 0.2312, 0.3274], ["O", 0.1824, 0.9062, 0.2556], ["O", 0.3287, 0.8729, 0.4428], ["Ti", 0.6734, 0.0964, 0.311], ["O", 0.1049, 0.3905, 0.0052], ["O", 0.0393, 0.6778, 0.9201], ["O", 0.467, 0.3229, 0.1447], ["Ti", 0.2549, 0.9055, 0.8193], ["Mg", 0.0982, 0.5665, 0.465], ["O", 0.9397, 0.2637, 0.9234], ["O", 0.2849, 0.2694, 0.0212], ["Ti", 0.9345, 0.4254, 0.9914], ["O", 0.8504, 0.3461, 0.3134], ["Ti", 0.2308, 0.3686, 0.8902], ["O", 0.737, 0.074, 0.4532], ["Ti", 0.1295, 0.742, 0.0228], ["O", 0.729, 0.1409, 0.9122], ["O", 0.783, 0.7402, 0.1236], ["Ti", 0.7201, 0.228, 0.7841], ["O", 0.003, 0.2514, 0.1745], ["O", 0.5632, 0.635, 0.0713], ["O", 0.1666, 0.1066, 0.1006], ["O", 0.6167, 0.8902, 0.0072], ["O", 0.2048, 0.3908, 0.2267], ["O", 0.9311, 0.7407, 0.3976], ["Ti", 0.4581, 0.6832, 0.2094], ["O", 0.1198, 0.8973, 0.7585], ["O", 0.7819, 0.8423, 0.5647], ["O", 0.2715, 0.5111, 0.8527], ["O", 0.5001, 0.6606, 0.7923], ["O", 0.2822, 0.7609, 0.8948], ["Ti", 0.5169, 0.4642, 0.0807], ["Ti", 0.9004, 0.6751, 0.8324], ["Ti", 0.2309, 0.5551, 0.2307], ["O", 0.2674, 0.0654, 0.8692], ["Ti", 0.0026, 0.9467, 0.8746], ["O", 0.9038, 0.5078, 0.8684], ["O", 0.2836, 0.3035, 0.5781], ["O", 0.4133, 0.0761, 0.419], ["O", 0.0985, 0.6018, 0.2972], ["Ti", 0.3033, 0.703, 0.4933], ["O", 0.4668, 0.0559, 0.9854], ["Ti", 0.343, 0.6446, 0.7999], ["Ti", 0.9905, 0.2287, 0.7847], ["Ti", 0.5122, 0.3516, 0.2908], ["O", 0.1397, 0.2908, 0.7811], ["O", 0.5485, 0.9344, 0.5486], ["O", 0.2138, 0.6286, 0.0957], ["O", 0.4682, 0.4299, 0.6547], ["Ti", 0.7955, 0.4345, 0.196], ["Mg", 0.6062, 0.019, 0.8835], ["O", 0.2963, 0.6792, 0.658], ["Ti", 0.6913, 0.9625, 0.6123], ["Ti", 0.8215, 0.4615, 0.4401], ["O", 0.8949, 0.8424, 0.8556], ["Mg", 0.2696, 0.1877, 0.7248], ["O", 0.6354, 0.9138, 0.7499], ["O", 0.7926, 0.138, 0.2134], ["O", 0.7964, 0.5555, 0.3107], ["Ti", 0.3771, 0.4197, 0.5214], ["O", 0.5124, 0.4456, 0.9226], ["O", 0.8008, 0.3496, 0.0577], ["O", 0.6303, 0.4454, 0.1997], ["Ti", 0.5053, 0.3451, 0.7837], ["Ti", 0.3122, 0.112, 0.018], ["O", 0.9895, 0.0324, 0.2599], ["O", 0.8705, 0.2707, 0.6911], ["Mg", 0.0887, 0.7809, 0.3284], ["O", 0.3581, 0.2934, 0.8211], ["O", 0.4031, 0.5281, 0.1743], ["O", 0.9516, 0.0205, 0.0219], ["Ti", 0.5047, 0.9529, 0.1111], ["Mg", 0.6282, 0.5498, 0.8332], ["Ti", 0.3033, 0.1849, 0.4601], ["Mg", 0.9031, 0.6703, 0.2235], ["Ti", 0.5846, 0.6189, 0.4461], ["Ti", 0.2959, 0.9945, 0.3063], ["O", 0.7434, 0.3338, 0.5119], ["O", 0.7398, 0.6677, 0.8845], ["O", 0.5745, 0.6986, 0.3107], ["O", 0.7313, 0.6007, 0.5177], ["Ti", 0.9309, 0.1765, 0.2938], ["O", 0.3836, 0.3125, 0.3896], ["O", 0.916, 0.5217, 0.1208], ["Ti", 0.3933, 0.967, 0.551], ["O", 0.3306, 0.669, 0.3178], ["O", 0.9456, 0.1908, 0.4538], ["O", 0.9866, 0.0759, 0.7818], ["O", 0.2703, 0.5294, 0.4849], ["Mg", 0.5207, 0.7955, 0.687], ["O", 0.9206, 0.678, 0.6788], ["O", 0.5926, 0.9859, 0.2369], ["O", 0.1555, 0.7296, 0.481], ["O", 0.3745, 0.8977, 0.704], ["Ti", 0.6802, 0.7398, 0.0202], ["O", 0.6719, 0.3825, 0.7911], ["O", 0.3667, 0.0418, 0.1703], ["Ti", 0.1499, 0.2884, 0.1259], ["O", 0.7438, 0.108, 0.6647], ["O", 0.2077, 0.1216, 0.3545], ["O", 0.4246, 0.8214, 0.1433], ["O", 0.5165, 0.4774, 0.4182], ["O", 0.2913, 0.0855, 0.5959], ["O", 0.0322, 0.7932, 0.1466]]}, "structure_after_r2scan": {"lattice_angstrom": [[11.839, 0.015, 0.263], [0.015, 11.389, 0.208], [0.263, 0.208, 11.299]], "sites_fractional": [["O", 0.9409, 0.506, 0.5021], ["O", 0.4926, 0.7009, 0.5329], ["O", 0.5681, 0.1964, 0.7624], ["O", 0.1373, 0.9032, 0.9793], ["Ti", 0.8507, 0.7073, 0.5303], ["Ti", 0.822, 0.2004, 0.5465], ["Mg", 0.8419, 0.1638, 0.0356], ["Ti", 0.0606, 0.9716, 0.1308], ["O", 0.6023, 0.2285, 0.3406], ["O", 0.1776, 0.9047, 0.258], ["O", 0.3264, 0.8741, 0.442], ["Ti", 0.6761, 0.0944, 0.3104], ["O", 0.109, 0.386, 0.0126], ["O", 0.0372, 0.6851, 0.9177], ["O", 0.4755, 0.3184, 0.1502], ["Ti", 0.2541, 0.9055, 0.8189], ["Mg", 0.0961, 0.5594, 0.4785], ["O", 0.9511, 0.2585, 0.9318], ["O", 0.2878, 0.2711, 0.0316], ["Ti", 0.9421, 0.423, 0.9982], ["O", 0.8372, 0.3432, 0.3198], ["Ti", 0.2325, 0.3641, 0.8935], ["O", 0.7525, 0.077, 0.4479], ["Ti", 0.1283, 0.7367, 0.0205], ["O", 0.7294, 0.1497, 0.9124], ["O", 0.7843, 0.7389, 0.1104], ["Ti", 0.7224, 0.2386, 0.7801], ["O", 0.0061, 0.2509, 0.1903], ["O", 0.5683, 0.6351, 0.0614], ["O", 0.1659, 0.1031, 0.1011], ["O", 0.621, 0.8985, 0.0033], ["O", 0.2063, 0.3864, 0.2365], ["O", 0.9248, 0.7401, 0.392], ["Ti", 0.4597, 0.6835, 0.2056], ["O", 0.1249, 0.8975, 0.7556], ["O", 0.7692, 0.8381, 0.5604], ["O", 0.2726, 0.5084, 0.8517], ["O", 0.4967, 0.6632, 0.7907], ["O", 0.278, 0.7576, 0.8973], ["Ti", 0.517, 0.4633, 0.0796], ["Ti", 0.9005, 0.6764, 0.8304], ["Ti", 0.2334, 0.5512, 0.2345], ["O", 0.2711, 0.0626, 0.8697], ["Ti", 0.0047, 0.9415, 0.8731], ["O", 0.9144, 0.5085, 0.8704], ["O", 0.282, 0.3021, 0.5809], ["O", 0.4042, 0.08, 0.4079], ["O", 0.106, 0.5968, 0.3075], ["Ti", 0.2957, 0.705, 0.4896], ["O", 0.4695, 0.0639, 0.9813], ["Ti", 0.3439, 0.6453, 0.7999], ["Ti", 0.9953, 0.2315, 0.7866], ["Ti", 0.5201, 0.3499, 0.296], ["O", 0.1434, 0.2915, 0.785], ["O", 0.5496, 0.9515, 0.5397], ["O", 0.2094, 0.6198, 0.0938], ["O", 0.4639, 0.4292, 0.6554], ["Ti", 0.7919, 0.436, 0.199], ["Mg", 0.6057, 0.0316, 0.8727], ["O", 0.2979, 0.6807, 0.6566], ["Ti", 0.6889, 0.9669, 0.6062], ["Ti", 0.8144, 0.461, 0.4464], ["O", 0.8928, 0.8443, 0.8504], ["Mg", 0.2706, 0.1864, 0.7262], ["O", 0.6271, 0.9155, 0.7459], ["O", 0.7927, 0.1365, 0.2088], ["O", 0.787, 0.5576, 0.3118], ["Ti", 0.3758, 0.421, 0.5231], ["O", 0.506, 0.4447, 0.9208], ["O", 0.8076, 0.3506, 0.0601], ["O", 0.6301, 0.4468, 0.1974], ["Ti", 0.5038, 0.3427, 0.7851], ["Ti", 0.3154, 0.1126, 0.017], ["O", 0.9826, 0.022, 0.2641], ["O", 0.8743, 0.2713, 0.6963], ["Mg", 0.0834, 0.7746, 0.3285], ["O", 0.36, 0.2841, 0.825], ["O", 0.4033, 0.529, 0.1704], ["O", 0.9537, 0.0152, 0.0217], ["Ti", 0.5082, 0.9586, 0.1081], ["Mg", 0.6226, 0.5552, 0.8314], ["Ti", 0.2988, 0.1884, 0.4566], ["Mg", 0.8957, 0.6755, 0.2202], ["Ti", 0.5864, 0.6214, 0.443], ["Ti", 0.2853, 0.9953, 0.307], ["O", 0.7419, 0.3314, 0.5292], ["O", 0.7409, 0.6663, 0.8744], ["O", 0.5739, 0.7017, 0.3014], ["O", 0.726, 0.5988, 0.5234], ["Ti", 0.9257, 0.1649, 0.3003], ["O", 0.385, 0.3175, 0.3897], ["O", 0.9192, 0.5209, 0.1254], ["Ti", 0.3947, 0.97, 0.545], ["O", 0.3309, 0.67, 0.3156], ["O", 0.9529, 0.1904, 0.4579], ["O", 0.9943, 0.0771, 0.7808], ["O", 0.2673, 0.5281, 0.4906], ["Mg", 0.5201, 0.7988, 0.6806], ["O", 0.922, 0.6796, 0.6723], ["O", 0.59, 0.9925, 0.2351], ["O", 0.1512, 0.7271, 0.4843], ["O", 0.3771, 0.8967, 0.7021], ["Ti", 0.6825, 0.7445, 0.0107], ["O", 0.668, 0.39, 0.7874], ["O", 0.3632, 0.0392, 0.1676], ["Ti", 0.1521, 0.2844, 0.1385], ["O", 0.75, 0.1038, 0.6682], ["O", 0.2032, 0.1279, 0.3535], ["O", 0.4289, 0.8228, 0.1343], ["O", 0.5174, 0.4796, 0.4188], ["O", 0.2903, 0.0834, 0.5957], ["O", 0.0322, 0.7887, 0.1497]]}, "notes_on_the_results": {"why_null": "Values of dielectric_dependent_pbe0_with_vibrations that aren't known to be sound are left out."}, "run_times": ["r²SCAN and HSE06 on the channel's crystal in our DFT code (8 atoms): 8 s on 16 vCPUs (Intel Xeon).", "melt and quench of the insulator on the channel with PET-MAD, 10 runs (278 atoms): 1,102 to 1,633 s each on 16 vCPUs (AMD EPYC).", "r²SCAN relaxation of the stack in our DFT code, 10 runs (374 atoms): 204 to 408 s each on 16 vCPUs (AMD EPYC, Intel Xeon).", "melt, quench and vibrations of the glass with PET-MAD, on its energy's gradient, 6 runs (112 atoms): 3,389 to 3,676 s each on 4 vCPUs (AMD EPYC).", "r²SCAN relaxation of the glass in our DFT code, 6 runs (112 atoms): 156 to 773 s each on 16 vCPUs (AMD EPYC).", "levels of the glass in our DFT code, once with HSE06 and twice with dielectric-dependent PBE0, 6 runs (112 atoms): 313 to 593 s each on 16 vCPUs (AMD EPYC, Intel Xeon)."]}